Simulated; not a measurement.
{"formula": "Sm(NH2SO3)3·H2O", "space_group": "P-1", "property": "electric field gradients and quadrupole couplings", "method": {"name": "r²SCAN+rVV10", "program": "our DFT code", "known_error": "In our tests on 74 crystals, 83 quadrupole couplings of various elements lay typically 10% from the measured ones, and within 25% four times in five, though small ones can be far off."}, "notes": ["The gradients are for atoms at rest. Vzz is the tensor's principal value of largest size. A coupling is the size of eQVzz/h, for the isotope's tabulated quadrupole moment Q (Stone, IAEA, INDC(NDS)-0833, 2021). A site's number counts its element's sites in the structure's order.", "Our tests had no ²H, and no ¹⁴N in a molecule. Where water or a CH₃, NH₃ or NH₄ group turns, a measured coupling is an average, and can be far smaller.", "Any hyperfine field from the 4f moments of Sm is left out.", "The remaining notes are on the crystal's structure and ground state.", "Sm is calculated as trivalent, with its 4f electrons held in the core, so their moment and levels are left out. Its PAW file is pslibrary's, regenerated with an added f projector that was set by agreement with VASP.", "Sm's empty 4f level may really lie below the conduction band, and narrow the gap.", "The gap in r²SCAN+rVV10 is usually too narrow, unless a real 4f level lies inside it."], "caution": "Some of these results are doubtful; see the notes after them.", "structure": {"cell": {"a": 6.694, "b": 9.29, "c": 9.234, "alpha": 69, "beta": 83.77, "gamma": 75.35}, "sites": [["Sm", "2i", 0.1335, 0.0864, 0.1869], ["N", "2i", 0.1293, 0.5725, 0.2351], ["N", "2i", 0.3221, 0.2597, 0.6481], ["N", "2i", 0.436, 0.7272, 0.6557], ["H", "2i", 0.0251, 0.377, 0.7738], ["H", "2i", 0.1849, 0.4122, 0.1543], ["H", "2i", 0.1713, 0.5518, 0.3455], ["H", "2i", 0.3353, 0.3623, 0.0244], ["H", "2i", 0.3686, 0.2495, 0.5421], ["H", "2i", 0.4151, 0.3139, 0.6807], ["H", "2i", 0.421, 0.8112, 0.7056], ["H", "2i", 0.4599, 0.6173, 0.7397], ["S", "2i", 0.2287, 0.758, 0.5576], ["S", "2i", 0.2594, 0.6959, 0.111], ["S", "2i", 0.3006, 0.0938, 0.7812], ["O", "2i", 0.0427, 0.7644, 0.6584], ["O", "2i", 0.1732, 0.7318, 0.96], ["O", "2i", 0.1539, 0.0385, 0.7199], ["O", "2i", 0.2254, 0.9136, 0.4382], ["O", "2i", 0.2333, 0.8383, 0.1507], ["O", "2i", 0.2211, 0.1407, 0.9158], ["O", "2i", 0.2314, 0.3313, 0.1046], ["O", "2i", 0.2655, 0.6271, 0.5014], ["O", "2i", 0.4734, 0.6056, 0.1274], ["O", "2i", 0.505, 0.0273, 0.1852]], "relaxed_in": "r²SCAN+rVV10", "starting_structure": "a calculated one from the Materials Project"}, "values": {"sites": {"Sm": {"Vzz_1e21_V_per_m2": null}, "N1": {"Vzz_1e21_V_per_m2": -8.23, "asymmetry": 0.48, "Vzz_axis": "at 65° to the line to its nearest atom, an H", "isotope": "14N", "quadrupole_coupling_size_MHz": 4.07, "highest_NQR_line_MHz": 3.54}, "N2": {"Vzz_1e21_V_per_m2": -9.23, "asymmetry": 0.44, "Vzz_axis": "at 71° to the line to its nearest atom, an H", "isotope": "14N", "quadrupole_coupling_size_MHz": 4.56, "highest_NQR_line_MHz": 3.92}, "N3": {"Vzz_1e21_V_per_m2": -8.52, "asymmetry": 0.43, "Vzz_axis": "at 67° to the line to its nearest atom, an H", "isotope": "14N", "quadrupole_coupling_size_MHz": 4.21, "highest_NQR_line_MHz": 3.61}, "H1": {"Vzz_1e21_V_per_m2": 3.4, "asymmetry": 0.11, "isotope": "2H", "quadrupole_coupling_size_MHz": 0.235, "highest_NQR_line_MHz": 0.183}, "H2": {"Vzz_1e21_V_per_m2": 3.2, "asymmetry": 0.15, "isotope": "2H", "quadrupole_coupling_size_MHz": 0.221, "highest_NQR_line_MHz": 0.174}, "H3": {"Vzz_1e21_V_per_m2": 3.21, "asymmetry": 0.14, "isotope": "2H", "quadrupole_coupling_size_MHz": 0.222, "highest_NQR_line_MHz": 0.174}, "H4": {"Vzz_1e21_V_per_m2": 3.6, "asymmetry": 0.12, "isotope": "2H", "quadrupole_coupling_size_MHz": 0.249, "highest_NQR_line_MHz": 0.194}, "H5": {"Vzz_1e21_V_per_m2": 3.11, "asymmetry": 0.16, "isotope": "2H", "quadrupole_coupling_size_MHz": 0.215, "highest_NQR_line_MHz": 0.17}, "H6": {"Vzz_1e21_V_per_m2": 3.45, "asymmetry": 0.15, "isotope": "2H", "quadrupole_coupling_size_MHz": 0.238, "highest_NQR_line_MHz": 0.187}, "H7": {"Vzz_1e21_V_per_m2": 3.42, "asymmetry": 0.13, "isotope": "2H", "quadrupole_coupling_size_MHz": 0.236, "highest_NQR_line_MHz": 0.185}, "H8": {"Vzz_1e21_V_per_m2": 3.21, "asymmetry": 0.15, "isotope": "2H", "quadrupole_coupling_size_MHz": 0.222, "highest_NQR_line_MHz": 0.175}, "S1": {"Vzz_1e21_V_per_m2": -2.46, "asymmetry": 0.65, "isotope": "33S", "quadrupole_coupling_size_MHz": 4.13, "highest_NQR_line_MHz": 2.21}, "S2": {"Vzz_1e21_V_per_m2": 1.79, "asymmetry": 0.89, "isotope": "33S", "quadrupole_coupling_size_MHz": 3.0, "highest_NQR_line_MHz": 1.68}, "S3": {"Vzz_1e21_V_per_m2": -1.11, "asymmetry": 0.44, "isotope": "33S", "quadrupole_coupling_size_MHz": 1.87, "highest_NQR_line_MHz": 0.963}, "O1": {"Vzz_1e21_V_per_m2": 13.4, "asymmetry": 0.12, "isotope": "17O", "quadrupole_coupling_size_MHz": 8.27, "highest_NQR_line_MHz": 2.47}, "O2": {"Vzz_1e21_V_per_m2": 13.1, "asymmetry": 0.09, "isotope": "17O", "quadrupole_coupling_size_MHz": 8.11, "highest_NQR_line_MHz": 2.43}, "O3": {"Vzz_1e21_V_per_m2": 13.4, "asymmetry": 0.25, "isotope": "17O", "quadrupole_coupling_size_MHz": 8.27, "highest_NQR_line_MHz": 2.45}, "O4": {"Vzz_1e21_V_per_m2": 13.6, "asymmetry": 0.18, "isotope": "17O", "quadrupole_coupling_size_MHz": 8.4, "highest_NQR_line_MHz": 2.5}, "O5": {"Vzz_1e21_V_per_m2": 13.4, "asymmetry": 0.03, "isotope": "17O", "quadrupole_coupling_size_MHz": 8.31, "highest_NQR_line_MHz": 2.49}, "O6": {"Vzz_1e21_V_per_m2": 13.6, "asymmetry": 0.14, "isotope": "17O", "quadrupole_coupling_size_MHz": 8.39, "highest_NQR_line_MHz": 2.51}, "O7": {"Vzz_1e21_V_per_m2": -13.6, "asymmetry": 0.75, "isotope": "17O", "quadrupole_coupling_size_MHz": 8.42, "highest_NQR_line_MHz": 2.32}, "O8": {"Vzz_1e21_V_per_m2": 12.7, "asymmetry": 0.14, "isotope": "17O", "quadrupole_coupling_size_MHz": 7.84, "highest_NQR_line_MHz": 2.34}, "O9": {"Vzz_1e21_V_per_m2": 12.9, "asymmetry": 0.19, "isotope": "17O", "quadrupole_coupling_size_MHz": 7.99, "highest_NQR_line_MHz": 2.38}, "O10": {"Vzz_1e21_V_per_m2": 13.4, "asymmetry": 0.06, "isotope": "17O", "quadrupole_coupling_size_MHz": 8.28, "highest_NQR_line_MHz": 2.48}}}, "ground_state": {"method": "r²SCAN+rVV10", "program": "our DFT code", "energy_above_hull_meV_per_atom": 73, "magnetic_order_without_4f_moments": "none"}, "notes_on_the_results": {"notes": ["In 10²¹ V/m², Vzz comes out as +12.5 (asymmetry 0.44) at Sm. That isn't given as a value, since the 4f electrons are frozen as a round shell, which leaves out their own gradient.", "By Löwdin's projections, N1's p orbital along the axis of Vzz holds 1.71 electrons, and the two across it 1.30 each on average; N2's p orbital along the axis of Vzz holds 1.77 electrons, and the two across it 1.29 each on average; N3's p orbital along the axis of Vzz holds 1.75 electrons, and the two across it 1.30 each on average. These counts move charge from anions to cations, so they compare only between sites with like neighbours, and to about 0.03 electron. In our tests such counts followed large changes of a gradient, but not always those of about 10%.", "Where the asymmetry is near 1, Vzz's sign and axis say little."]}, "run_times": {"this_property": ["Our DFT code, r²SCAN+rVV10 single point with electric field gradients (50 atoms, 80 k-points): 33 s on 16 vCPUs (AMD EPYC).", "Our DFT code, r²SCAN+rVV10 single point (50 atoms, 80 k-points): 43 s on 16 vCPUs (AMD EPYC).", "Together these used 20 vCPU-minutes."]}}